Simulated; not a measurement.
{"formula": "NiCu5Ge2", "space_group": "Pbam", "property": "electric field gradients and quadrupole couplings", "method": {"name": "r²SCAN", "program": "our DFT code", "known_error": "In our tests on 74 crystals, 83 quadrupole couplings of various elements lay typically 10% from the measured ones, and within 25% four times in five, though small ones can be far off."}, "notes": ["The gradients are for atoms at rest. Vzz is the tensor's principal value of largest size. A coupling is the size of eQVzz/h, for the isotope's tabulated quadrupole moment Q (Stone, IAEA, INDC(NDS)-0833, 2021). A site's number counts its element's sites in the structure's order.", "The gradient at Ni is less sure than the known error says. In our repeats of gradients over 0.3 × 10²¹ V/m² that passed our other checks, our DFT code's and VASP's sizes differed by over a quarter at 17 of 48 sites of Ni and 12 of 44 of Ir, against 4% of all others."], "caution": "Some of these results are doubtful; see the notes after them.", "values": {"sites": {"Ni": {"Vzz_1e21_V_per_m2": -5.02, "asymmetry": 0.08, "isotope": "61Ni", "quadrupole_coupling_size_MHz": 19.7, "highest_NQR_line_MHz": 9.84}, "Cu1": {"Vzz_1e21_V_per_m2": -3.96, "asymmetry": 0.12, "Vzz_axis": "at 47° to its shortest bond (to Cu)", "isotope": "63Cu", "quadrupole_coupling_size_MHz": 21.1, "highest_NQR_line_MHz": 10.6}, "Cu2": {"Vzz_1e21_V_per_m2": -3.51, "asymmetry": 0.03, "Vzz_axis": "at 45° to its shortest bond (to Cu)", "isotope": "63Cu", "quadrupole_coupling_size_MHz": 18.6, "highest_NQR_line_MHz": 9.33}, "Cu3": {"Vzz_1e21_V_per_m2": -3.38, "asymmetry": 0.19, "Vzz_axis": "along c", "isotope": "63Cu", "quadrupole_coupling_size_MHz": 18.0, "highest_NQR_line_MHz": 9.06}, "Ge": {"Vzz_1e21_V_per_m2": 2.78, "asymmetry": 0.23, "isotope": "73Ge", "quadrupole_coupling_size_MHz": 13.2, "highest_NQR_line_MHz": 2.18}}}, "structure": {"cell": {"a": 5.179, "b": 10.381, "c": 3.603}, "sites": [["Ni", "2a", 0, 0, 0], ["Cu", "2c", 0, 0.5, 0], ["Cu", "4g", 0.0167, 0.2498, 0], ["Cu", "4h", 0.2357, 0.6286, 0.5], ["Ge", "4h", 0.2308, 0.8819, 0.5]], "relaxed_in": "r²SCAN", "starting_structure": "a calculated one from the Alexandria database"}, "ground_state": {"method": "r²SCAN", "program": "our DFT code", "energy_above_hull_meV_per_atom": 57, "magnetic_order": "none"}, "notes_on_the_results": {"notes": ["By Löwdin's projections, Cu1's d orbitals hold 9.74 electrons, and dxy + dx²−y² − (dxz + dyz)/2 − dz² is −0.05, with z along the axis of Vzz; Cu2's d orbitals hold 9.75 electrons, and dxy + dx²−y² − (dxz + dyz)/2 − dz² is −0.04, with z along the axis of Vzz; Cu3's d orbitals hold 9.74 electrons, and dxy + dx²−y² − (dxz + dyz)/2 − dz² is −0.05, with z along the axis of Vzz. These counts move charge from anions to cations, so they compare only between sites with like neighbours, and to about 0.03 electron. A positive imbalance makes Vzz more positive, but uneven p orbitals, which aren't counted, often outweigh it.", "At Ni and Ge, a coarser mesh of k-points may change the gradient by up to a quarter, or by 0.04 × 10²¹ V/m² where it is small."]}, "run_times": {"this_property": ["Our DFT code, r²SCAN single point with electric field gradients, 2 runs (16 atoms): 28 s (448 k-points) and 43 s (936 k-points) on 16 vCPUs (Intel Xeon).", "Our DFT code, r²SCAN single point (16 atoms, 448 k-points): 21 s on 16 vCPUs (AMD EPYC).", "Together these used 25 vCPU-minutes."]}}